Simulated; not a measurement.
{"formula": "CdS", "space_group": "R3m", "property": "lattice thermal conductivity", "of": {"temperature_K": 300}, "method": {"name": "the phonons' Boltzmann equation with three-phonon, four-phonon and isotope scattering, and wave-like tunnelling between branches, on forces from r²SCAN+rVV10", "program": "The DFT code, phono3py 4.13 and FourPhonon 1.3, with our own scripts for the force constants", "known_error": "In our test of r²SCAN near 300 K on 44 crystals that are bonded in three dimensions, it lay typically 13% above single crystals' measured values and 50% above polycrystals', and one in ten was off by a factor of 2."}, "notes": ["The conductivity is a mean over directions, for the perfect lattice as it is at 0 K, whether or not that survives to this temperature.", "The force constants were fitted to the forces in 186 randomly displaced supercells, with Born charges found by perturbation theory with r²SCAN.", "The strongest bonds set the cubic forces' share, which says little of a loosely held atom.", "The carriers' medians are weighted by the heat that each mode carries, and that of the free path needn't be the product of the other two. These medians follow whichever modes still carry the heat, so more scattering can raise them.", "Branches are counted from the lowest at each wavevector.", "The phonons' mesh has 2,025 wavevectors, and a listed mode's share of the heat is that of all its equivalent wavevectors together. The modes nearest Γ also stand for the longer waves that the mesh misses, so their shares, and those of the lowest frequencies, depend on the mesh. The four-phonon rates are sampled at random, so the lifetime and share of a mode that is scattered mostly that way can be far off.", "Tunnelling between branches is in the conductivity, and is left out of the shares of the heat and of the medians.", "The grains' walls are taken to scatter every phonon. The values by axis within one grain include tunnelling.", "An element's sites are numbered in the order in which the structure lists them.", "Wavevectors q are in the reciprocal axes of the conventional cell.", "The remaining notes are on the crystal's structure and ground state.", "The gap in r²SCAN+rVV10 is typically 20 to 30% too narrow, by our tests."], "values": {"conductivity_W_per_m_K": 9.5, "conductivity_by_axis_W_per_m_K": {"a": 9.3, "b": 9.3, "c": 9.8}, "isotopically_pure_conductivity_W_per_m_K": 9.9, "conductivity_in_100_nm_grains_W_per_m_K": 4.9, "conductivity_by_axis_within_one_100_nm_grain_W_per_m_K": {"a": 5.0, "b": 5.0, "c": 4.7}, "frequency_below_which_heat_is_carried_in_100_nm_grains_cm-1": {"50%": 50, "90%": 111}, "percent_of_heat_by_the_lowest_three_branches_in_100_nm_grains": 46, "lattice_thermal_diffusivity_mm2_per_s": 6.2, "isochoric_heat_capacity_MJ_per_m3_K": 1.53, "heat_carriers": {"median_free_path_nm": 100, "median_speed_km_per_s": 1.7, "median_lifetime_ps": 48, "percent_of_heat_capacity_that_carries_half_the_heat": 1.8}, "frequency_below_which_heat_is_carried_cm-1": {"50%": 38, "90%": 75}, "percent_of_heat_by_frequency_cm-1": {"0 to 20": 14, "20 to 40": 39, "40 to 60": 26, "60 to 80": 12, "80 to 100": 2, "100 to 120": 2, "over 120": 4}, "percent_of_heat_by_branch": {"1": 18, "2": 22, "3": 19, "4": 6, "5": 10, "6": 5, "7 to 18": 19}, "modes_that_carry_the_most_heat": [{"branch": 3, "at": "q = (1/15, 0, 0)", "equivalent_wavevectors": 6, "frequency_cm-1": 26, "speed_km_per_s": 4.2, "lifetime_ps": 130, "percent_of_heat": 4.2}, {"branch": 3, "at": "q = (0, 0, 1/3)", "equivalent_wavevectors": 2, "frequency_cm-1": 17, "speed_km_per_s": 4.6, "lifetime_ps": 500, "percent_of_heat": 3.5}, {"branch": 3, "at": "q = (1/15, 0, 1/3)", "equivalent_wavevectors": 6, "frequency_cm-1": 31, "speed_km_per_s": 4.2, "lifetime_ps": 98, "percent_of_heat": 2.6}, {"branch": 3, "at": "q = (0, 1/15, 1/3)", "equivalent_wavevectors": 6, "frequency_cm-1": 29, "speed_km_per_s": 4.0, "lifetime_ps": 100, "percent_of_heat": 2.5}, {"branch": 1, "at": "q = (1/15, 0, 0)", "equivalent_wavevectors": 6, "frequency_cm-1": 11, "speed_km_per_s": 1.7, "lifetime_ps": 290, "percent_of_heat": 1.6}, {"branch": 2, "at": "q = (1/15, 0, 0)", "equivalent_wavevectors": 6, "frequency_cm-1": 11, "speed_km_per_s": 1.8, "lifetime_ps": 220, "percent_of_heat": 1.3}, {"branch": 5, "at": "q = (1/15, 1/15, 1/3)", "equivalent_wavevectors": 12, "frequency_cm-1": 48, "speed_km_per_s": 3.6, "lifetime_ps": 41, "percent_of_heat": 1.2}, {"branch": 2, "at": "q = (0, 1/15, 1/3)", "equivalent_wavevectors": 6, "frequency_cm-1": 13, "speed_km_per_s": 1.8, "lifetime_ps": 250, "percent_of_heat": 1.2}], "heat_capacity_weighted_anharmonic_linewidth_percent_of_frequency": 0.9, "cubic_forces_at_classical_thermal_displacements_percent_of_harmonic": 24, "four_phonon_percent_of_heat_carrying_phonons_scattering": 38, "tunnelling_percent_of_conductivity": 1}, "measured": ["Measured on CdS (P63mc): thermal conductivity 20 W/(m K) (283 K, handbook value).", "Measured on CdS (greenockite, P63mc): thermal conductivity 14 W/(m K) (in the basal plane).", "Measured on CdS (P63mc): thermal conductivity 20 W/(m K) (along c, 300 K).", "Measured on CdS (P63mc): thermal conductivity 20 W/(m K) (300 K, approximate).", "Measured on CdS (phase not stated): thermal conductivity 0.2 W/(cm K), or 20 W/(m K) (along c, 300 K, lattice part).", "Measured on CdS (greenockite, P63mc): thermal conductivity 16 W/(m K) (along c)."], "structure": {"cell": {"a": 4.141, "c": 30.343}, "sites": [["Cd", "3a", 0, 0, 0], ["Cd", "3a", 0, 0, 0.2221], ["Cd", "3a", 0, 0, 0.4444], ["S", "3a", 0, 0, 0.0836], ["S", "3a", 0, 0, 0.3057], ["S", "3a", 0, 0, 0.528]], "relaxed_in": "r²SCAN+rVV10", "starting_structure": "a calculated one from the Alexandria database"}, "ground_state": {"method": "r²SCAN+rVV10", "program": "dft", "energy_above_hull_meV_per_atom": 0, "magnetic_order": "none"}, "notes_on_the_results": {"notes": ["The conductivity would be 83% higher without four-phonon scattering, and 2% lower in the relaxation-time approximation. The rise without four-phonon scattering is more than those collisions' share suggests, partly since it rests on modes with little other scattering, which are sampled coarsely.", "Our own correction for the longest sound waves, which phono3py's mesh samples poorly, gives 8% of the conductivity.", "By the fitted force constants, the lowest optical mode at Γ is 37 cm⁻¹, moving the atoms mostly perpendicular to c, with 82% of its kinetic energy on Cd (55% on Cd1 and 14% on Cd2) and 18% on S (12% on S2); and the lowest mode of the waves that double the cell, at q = (0, 0, 3/2), is 25 cm⁻¹, moving the atoms mostly perpendicular to c, with 80% of its kinetic energy on Cd (45% on Cd1 and 35% on Cd3) and 20% on S (11% on S2). Under 40 cm⁻¹ the fit can be off by tens of cm⁻¹, and can hide a weak instability. A mode can be low because its atoms are heavy, so these shares needn't show which atom is held most loosely.", "A separate calculation of its harmonic spectrum, by frozen waves, found no imaginary mode at its own wavevectors."]}, "run_times": {"this_property": ["Drawing of randomly displaced supercells: 1 s on 4 vCPUs (AMD EPYC).", "r²SCAN+rVV10 single point, 144 runs: from 14 s (24 atoms, 2×2×2 k-mesh) to 37 s (30 atoms, 8 k-points) on 4 vCPUs, summing to 50 min.", "r²SCAN+rVV10 single point, 46 runs: from 9 s (24 atoms, 16 k-points) to 29 s (30 atoms, 36 k-points) on 16 vCPUs (AMD EPYC), summing to 9.4 min.", "r²SCAN DFPT permittivity and Born charges with their ground state (6 atoms, 98 k-points, 784-point k-mesh for the density and further k-points of its own for the field's response): 83 s on 4 vCPUs (AMD EPYC).", "phono3py and FourPhonon, phonon Boltzmann transport with three-phonon scattering and randomly sampled four-phonon processes, after a fit of force constants to given forces (6 atoms, 2,025 three-phonon q-points): 2.9 min on 16 vCPUs (Intel Xeon).", "Together these used 6.7 vCPU-hours."]}}